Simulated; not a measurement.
{"material": "amorphous Ga₂Ti₂O₇ on GaN", "family": "amorphous insulators on GaN and silicon carbide", "design": {"channel": "GaN", "host": "Ti", "guest": "Ga", "share": 0.5, "nitrogen": 0}, "what": "one cell of amorphous Ga₂Ti₂O₇", "formula": "Ga20Ti20O70", "method": "Quenched from the melt with the learned potential PET-MAD, which also gave the vibrations, and relaxed with its cell in r²SCAN (our DFT code). The gap with vibrations is from one snapshot, so its difference from the gap at rest is noisy. A gap is at Γ. It passes over one filled level for every 20 anions, and up to as many empty ones that are spread over fewer than ten atoms. The optical permittivity is from r²SCAN in VASP.", "check_against_measurements": {"summary": "Barriers for holes were compared with 18 photoemission values from three groups, mostly of simple oxides on GaN. A change of insulator within one group's values was 0.63 eV off, against 1.03 eV for predicting no change, but among the metal oxides alone it was hardly better than predicting no change. Barriers for electrons failed the same check (1.6 eV off, no better than no change), and oxynitrides, the interface's own dipole and the other properties are unchecked.", "properties": {"barrier for holes": {"bar": "missed, with an error in a change of 0.63 eV, where 0.5 was allowed and predicting no change gives 1.03", "least_change_taken_as_resolved": "0.65 eV"}}, "failed": {"barrier for electrons": "an error in a change of 1.63 eV, against a bar of 0.50 and 1.60 for predicting no change"}}, "known_limit": "Against 12 measured cases on GaN and SiC, ten of this method's conduction edges were within about 0.8 eV, as often high as low. MgO's was about 3 eV too low, and that of an oxide of Al and Ti 1.5 eV too high. So a change in the barrier for electrons between insulators was no better than predicting none.", "caveats": ["By our own rule, a cell is partly crystallised if its cations' strongest Bragg peak is over half a perfect crystal's. Glassy ones have 0.15 to 0.4 of it, and some lie between.", "The hybrid's gaps of these glasses can miss those of real films by about 2 eV either way. Silica's is 9.9 eV against a measured 8.9 (Afanas'ev and Stesmans, 2000), and MgO's barriers on GaN are 2.3 eV for holes and 0.1 for electrons, against a measured 1.2 and 2.8 (Supardan and colleagues, 2019)."], "quench_ps": 14.4, "partly_crystallised": false, "density_g_cm3": 3.902, "optical_permittivity_zz": 3.766, "gap_ev": {"r2scan": 3.473, "hse06": 4.728, "dielectric_dependent_pbe0": 5.654, "dielectric_dependent_pbe0_with_vibrations": 5.38}, "cations": {"Ga": {"anions_around": 4.1, "median_bond_angstrom": 1.853}, "Ti": {"anions_around": 5.3, "median_bond_angstrom": 1.944}}, "largest_force_left_ev_angstrom": 0.034, "structure_from_learned_potential": {"lattice_angstrom": [[11.317, 0.0, 0.0], [0.0, 11.317, 0.0], [0.0, 0.0, 11.317]], "sites_fractional": [["Ti", 0.3536, 0.5764, 0.3581], ["O", 0.9566, 0.875, 0.9028], ["O", 0.288, 0.4291, 0.3905], ["Ti", 0.6407, 0.9022, 0.3053], ["Ga", 0.8675, 0.7407, 0.8828], ["Ti", 0.5026, 0.1796, 0.3765], ["O", 0.7916, 0.7175, 0.5006], ["Ga", 0.2619, 0.3112, 0.2741], ["Ga", 0.0112, 0.4691, 0.5591], ["O", 0.2153, 0.7332, 0.7063], ["Ga", 0.7219, 0.5144, 0.0028], ["O", 0.2312, 0.9737, 0.2719], ["O", 0.3871, 0.384, 0.6773], ["Ga", 0.2287, 0.0882, 0.8917], ["Ga", 0.0349, 0.257, 0.8688], ["Ga", 0.4672, 0.5397, 0.9368], ["O", 0.8749, 0.1277, 0.5558], ["O", 0.6193, 0.515, 0.602], ["Ga", 0.3512, 0.285, 0.7954], ["O", 0.4805, 0.6045, 0.7879], ["O", 0.1207, 0.5447, 0.0784], ["O", 0.2481, 0.6697, 0.2707], ["O", 0.2006, 0.2481, 0.8639], ["Ti", 0.0949, 0.8961, 0.0105], ["O", 0.384, 0.8774, 0.6504], ["O", 0.9262, 0.8915, 0.662], ["Ga", 0.5039, 0.0402, 0.8728], ["O", 0.9904, 0.1119, 0.9335], ["O", 0.7952, 0.9835, 0.3335], ["O", 0.8655, 0.4493, 0.9629], ["O", 0.897, 0.4306, 0.2036], ["O", 0.3375, 0.1787, 0.3303], ["O", 0.1427, 0.0783, 0.4757], ["O", 0.7765, 0.7853, 0.2566], ["Ti", 0.7271, 0.1097, 0.6659], ["Ti", 0.7781, 0.8231, 0.6145], ["O", 0.1555, 0.511, 0.6081], ["O", 0.7642, 0.7425, 0.7588], ["O", 0.5985, 0.7822, 0.6382], ["O", 0.0261, 0.8378, 0.3547], ["Ga", 0.804, 0.5597, 0.4734], ["O", 0.7959, 0.68, 0.0127], ["O", 0.4918, 0.553, 0.2963], ["O", 0.1042, 0.3204, 0.2741], ["Ti", 0.2218, 0.4216, 0.9904], ["Ti", 0.4885, 0.8226, 0.0283], ["O", 0.6975, 0.5477, 0.1684], ["O", 0.7079, 0.9708, 0.5643], ["Ti", 0.1727, 0.8261, 0.3037], ["O", 0.0736, 0.3349, 0.0134], ["Ga", 0.9833, 0.4545, 0.0755], ["O", 0.3856, 0.3777, 0.9238], ["O", 0.4836, 0.3173, 0.4722], ["Ga", 0.6149, 0.4491, 0.2682], ["O", 0.2017, 0.2736, 0.5859], ["O", 0.9748, 0.6231, 0.8235], ["Ti", 0.0614, 0.1841, 0.5663], ["O", 0.5748, 0.053, 0.2584], ["O", 0.1815, 0.751, 0.9334], ["O", 0.409, 0.8953, 0.8902], ["O", 0.3629, 0.6207, 0.5111], ["O", 0.1571, 0.959, 0.8155], ["O", 0.5772, 0.0366, 0.7218], ["Ga", 0.9058, 0.8817, 0.2609], ["O", 0.1138, 0.798, 0.1393], ["O", 0.3509, 0.791, 0.0988], ["O", 0.0446, 0.1332, 0.7179], ["O", 0.508, 0.1705, 0.0081], ["O", 0.1989, 0.0116, 0.0317], ["Ga", 0.2842, 0.854, 0.7964], ["Ti", 0.6179, 0.6249, 0.72], ["Ti", 0.6205, 0.3604, 0.5419], ["Ti", 0.8762, 0.4885, 0.7923], ["O", 0.6776, 0.2672, 0.6624], ["O", 0.5766, 0.8195, 0.1775], ["Ga", 0.8915, 0.0856, 0.055], ["Ti", 0.2768, 0.4096, 0.5658], ["O", 0.2574, 0.8537, 0.4489], ["Ga", 0.4734, 0.3175, 0.0704], ["O", 0.5909, 0.963, 0.9951], ["Ga", 0.6958, 0.7072, 0.1405], ["O", 0.5475, 0.3046, 0.2278], ["O", 0.76, 0.1546, 0.0898], ["O", 0.4449, 0.0565, 0.4762], ["Ga", 0.1394, 0.636, 0.8134], ["Ti", 0.9644, 0.3605, 0.327], ["O", 0.9615, 0.3576, 0.7689], ["Ga", 0.3035, 0.7563, 0.5699], ["O", 0.5761, 0.4376, 0.0075], ["O", 0.3327, 0.5652, 0.0279], ["O", 0.1918, 0.4912, 0.8512], ["O", 0.958, 0.9572, 0.1238], ["O", 0.6611, 0.1967, 0.4434], ["O", 0.8159, 0.0654, 0.7862], ["O", 0.7148, 0.5289, 0.8249], ["Ti", 0.8039, 0.1259, 0.412], ["O", 0.5537, 0.6832, 0.9937], ["O", 0.5546, 0.8643, 0.4272], ["O", 0.8862, 0.215, 0.3172], ["Ti", 0.9676, 0.994, 0.7747], ["Ti", 0.2338, 0.6785, 0.0898], ["Ga", 0.6145, 0.0916, 0.1012], ["O", 0.8661, 0.5134, 0.6263], ["O", 0.3724, 0.1224, 0.8152], ["O", 0.9934, 0.3178, 0.5029], ["Ti", 0.2802, 0.0317, 0.4101], ["O", 0.3167, 0.344, 0.1274], ["O", 0.7083, 0.439, 0.4087], ["O", 0.9525, 0.5195, 0.4123], ["Ti", 0.5331, 0.9229, 0.5887]]}, "structure_after_r2scan": {"lattice_angstrom": [[11.089, -0.222, 0.219], [-0.222, 11.362, 0.423], [0.219, 0.423, 11.751]], "sites_fractional": [["Ti", 0.3508, 0.5841, 0.3628], ["O", 0.9557, 0.8771, 0.9014], ["O", 0.2889, 0.4301, 0.3941], ["Ti", 0.6388, 0.9042, 0.2846], ["Ga", 0.8626, 0.7432, 0.8813], ["Ti", 0.4969, 0.1941, 0.3852], ["O", 0.8091, 0.7155, 0.5218], ["Ga", 0.2571, 0.3203, 0.2827], ["Ga", 0.0135, 0.4586, 0.5686], ["O", 0.2131, 0.7273, 0.7114], ["Ga", 0.7244, 0.5188, 0.0178], ["O", 0.2425, 0.9693, 0.2645], ["O", 0.4205, 0.3737, 0.6736], ["Ga", 0.235, 0.0817, 0.8709], ["Ga", 0.0467, 0.2651, 0.8857], ["Ga", 0.4691, 0.5488, 0.9397], ["O", 0.8727, 0.1287, 0.5428], ["O", 0.6382, 0.528, 0.6204], ["Ga", 0.3675, 0.2956, 0.8115], ["O", 0.4787, 0.6019, 0.7876], ["O", 0.1214, 0.539, 0.0892], ["O", 0.2467, 0.6693, 0.2703], ["O", 0.2047, 0.2396, 0.843], ["Ti", 0.0874, 0.8848, 0.0134], ["O", 0.386, 0.8681, 0.6317], ["O", 0.9356, 0.8955, 0.6638], ["Ga", 0.5087, 0.0204, 0.8347], ["O", 0.9904, 0.1094, 0.9166], ["O", 0.796, 0.9878, 0.3134], ["O", 0.8649, 0.4469, 0.9804], ["O", 0.9022, 0.4527, 0.2174], ["O", 0.3316, 0.1846, 0.3305], ["O", 0.1343, 0.0681, 0.4613], ["O", 0.7744, 0.7803, 0.264], ["Ti", 0.7308, 0.1078, 0.6466], ["Ti", 0.7882, 0.8267, 0.6153], ["O", 0.1696, 0.4785, 0.6045], ["O", 0.7566, 0.7567, 0.7672], ["O", 0.6038, 0.7794, 0.6312], ["O", 0.0242, 0.8412, 0.3521], ["Ga", 0.7924, 0.5545, 0.5092], ["O", 0.795, 0.6808, 0.0168], ["O", 0.4948, 0.5667, 0.3056], ["O", 0.0974, 0.3298, 0.282], ["Ti", 0.2274, 0.4346, 0.0013], ["Ti", 0.4929, 0.8252, 0.0156], ["O", 0.6955, 0.5464, 0.1774], ["O", 0.72, 0.9658, 0.5485], ["Ti", 0.1744, 0.824, 0.3021], ["O", 0.0811, 0.3266, 0.0257], ["Ga", 0.9833, 0.4392, 0.0864], ["O", 0.3786, 0.3937, 0.9248], ["O", 0.4739, 0.3128, 0.4798], ["Ga", 0.6158, 0.4596, 0.297], ["O", 0.2224, 0.2507, 0.5705], ["O", 0.9674, 0.6299, 0.8285], ["Ti", 0.0652, 0.1738, 0.5522], ["O", 0.5729, 0.0399, 0.2344], ["O", 0.1664, 0.75, 0.9443], ["O", 0.4118, 0.8823, 0.8678], ["O", 0.3617, 0.6217, 0.5084], ["O", 0.1713, 0.9653, 0.7866], ["O", 0.575, 0.0276, 0.6889], ["Ga", 0.906, 0.881, 0.2604], ["O", 0.1115, 0.7936, 0.146], ["O", 0.3523, 0.7931, 0.0904], ["O", 0.0431, 0.1312, 0.6994], ["O", 0.4927, 0.1958, 0.0374], ["O", 0.1962, 0.0005, 0.0091], ["Ga", 0.2895, 0.8579, 0.7715], ["Ti", 0.6238, 0.6345, 0.7311], ["Ti", 0.5828, 0.3748, 0.5822], ["Ti", 0.8775, 0.4863, 0.8087], ["O", 0.6691, 0.2658, 0.6514], ["O", 0.5908, 0.8216, 0.1534], ["Ga", 0.8864, 0.0701, 0.0352], ["Ti", 0.2926, 0.3894, 0.5603], ["O", 0.2483, 0.8424, 0.4452], ["Ga", 0.4794, 0.329, 0.105], ["O", 0.5816, 0.9816, 0.9708], ["Ga", 0.7066, 0.7064, 0.1496], ["O", 0.5472, 0.3163, 0.2554], ["O", 0.7603, 0.1462, 0.0681], ["O", 0.4334, 0.0468, 0.4639], ["Ga", 0.1342, 0.6426, 0.8335], ["Ti", 0.9582, 0.3755, 0.34], ["O", 0.9579, 0.3544, 0.7931], ["Ga", 0.2958, 0.7478, 0.568], ["O", 0.5708, 0.4505, 0.0215], ["O", 0.3292, 0.5786, 0.022], ["O", 0.1762, 0.4942, 0.8654], ["O", 0.9513, 0.9469, 0.1142], ["O", 0.6478, 0.162, 0.4418], ["O", 0.809, 0.059, 0.7674], ["O", 0.7187, 0.5343, 0.8381], ["Ti", 0.7967, 0.1152, 0.4058], ["O", 0.553, 0.6935, 0.9746], ["O", 0.5579, 0.8611, 0.4158], ["O", 0.8665, 0.2364, 0.3272], ["Ti", 0.9697, 0.9966, 0.7686], ["Ti", 0.2277, 0.6789, 0.0961], ["Ga", 0.6029, 0.0951, 0.081], ["O", 0.8777, 0.507, 0.6465], ["O", 0.3951, 0.1334, 0.8249], ["O", 0.0066, 0.3157, 0.5053], ["Ti", 0.2773, 0.0274, 0.4], ["O", 0.3208, 0.3667, 0.1414], ["O", 0.6857, 0.4448, 0.439], ["O", 0.9396, 0.5146, 0.4333], ["Ti", 0.5406, 0.9146, 0.5625]]}, "run_times": ["r²SCAN and HSE06 on the channel's crystal in our DFT code (4 atoms): 11 s on 16 vCPUs (Intel Xeon).", "melt, quench and vibrations of the glass with PET-MAD, 6 runs (110 atoms): 2,395 to 4,242 s each on 4 vCPUs (AMD EPYC).", "r²SCAN relaxation of the glass in our DFT code, 6 runs (110 atoms): 220 to 949 s each on 16 vCPUs (AMD EPYC, Intel Xeon).", "levels of the glass in our DFT code, once with HSE06 and twice with dielectric-dependent PBE0, 6 runs (110 atoms): 337 to 811 s each on 16 vCPUs (AMD EPYC, Intel Xeon).", "melt and quench of the insulator on the channel with PET-MAD, 10 runs (298 atoms): 1,313 to 3,995 s each on 16 vCPUs (AMD EPYC).", "r²SCAN relaxation of the stack in our DFT code, 10 runs (388 atoms): 350 to 1,284 s each on 16 vCPUs (AMD EPYC, Intel Xeon)."]}